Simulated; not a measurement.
{"pair": "I–Xe", "atomic_numbers": [53, 54], "series": ["Short-range repulsion between I and another atom", "Short-range repulsion between Xe and another atom"], "about": "The energy of two neutral atoms as they're pushed together, over that of the separate atoms in the same method. It sets how an ion scatters and slows in plasma etching, sputtering and implantation. Each value is that of the lowest electronic state found with the nuclei at rest. A real collision can be too fast to stay in that state, and can eject electrons, and in a solid the neighbours change the last few eV.", "method": "All-electron calculations in PySCF, spin-unrestricted, with scalar relativity (spin-free X2C), Gaussian nuclei, density fitting and no spin–orbit coupling. The basis is Dyall's uncontracted all-electron triple-zeta one, to which we added even-tempered diffuse functions, and d and f functions in its gaps. It has no counterpoise correction. Of the functionals, r²SCAN is the main one, and only ωB97M-V has a term for dispersion.", "search": "At each distance r²SCAN searched the spins and the numbers of filled σ, π, δ and φ orbitals, in the like double-zeta basis, with real orbitals and the symmetry C2v. It moved one electron at a time, tried the neighbouring distances' configurations and orbitals, and tried opposite spins on the two atoms. The other methods ranked up to twelve of its configurations within 2 eV of its lowest, in that basis. Its own lowest few and each of theirs were then run in the triple-zeta basis, where each method gives its lowest. They all start from r²SCAN's orbitals, so they can miss a state that it puts higher or lacks, as where Hartree–Fock would part the two spins further, or slide into another of the same symmetry. No solution's stability was tested, so one may be a saddle point, and too high. For each free atom, up to eight within 2 eV were run in every method. A d-block atom was also run from every high-spin filling of its s and d orbitals, and of their hybrids. Under about 100 eV, Hartree–Fock then made a like search of its own for the pair, and gives the lower of its two results. MP2 and CCSD(T) weren't run on that search's states.", "correlated_methods": "CCSD(T) is unrestricted MP2 in the triple-zeta basis, plus the difference between CCSD(T) and MP2 in the double-zeta one, without its highest empty orbitals. For the pair it's the lowest over the configurations that are lowest in r²SCAN, ωB97M-V or MP2. A run with an amplitude over 0.6 has broken down, and isn't counted, for the pair or for an atom. CCSD(T) also needs the same Hartree–Fock determinant in both bases. So under 100 eV it isn't given where a jump in the difference between their MP2 correlation energies suggests otherwise, as at about 0.2% of points. MP2 and CCSD(T) correlate the outer 35 of the 107 electrons, and are given only at distances where a gap still lies between those and the rest. In MP2 tests of four heavy pairs that freeze shallow shells, that raised the repulsion by up to 4% at 20 to 110 eV, and by up to 16% at a few eV.", "formulas": "ZBL, Kr–C and Molière aren't calculations of this pair. They're the general screened Coulomb formulas that simulators of sputtering and implantation use, with the last two on Firsov's screening length, as in SDTrimSP's manual (Mutzke et al., report IPP 2019-02).", "numerical_checks": "A sample of 89 pairs was searched again, about twice as widely. Atoms with open d shells are the hardest to search, and there is one such atom in 39 of those pairs, and two in 14. Of the sample's 1845 distances, the second search was over 0.05 eV lower at 5 (at worst by 0.08 eV, for Mg–La at 2.2 Å, or 4% of its energy of 2.11 eV), and the first at 4 (at worst by 0.12 eV, for Br–Zr at 2 Å, or 7.1% of its energy of -1.67 eV). At 24 test geometries of 12 pairs, a much finer grid, exact integrals on the same density, and dropping fewer nearly dependent functions each moved r²SCAN's repulsion by at most 0.004 eV, and at most 0.7%.", "lab_check": "This sort of pair hasn't been checked against measurements, which we have only for pairs of noble gases. Pairs of noble gases missed our check against 26 curves of 14 pairs, which were fitted to the scattering of fast beams between 1954 and 1974, and mostly come from one review (Leonas, Sov. Phys. Usp. 15, 266 (1973)). At the middles of those curves, from 0.4 to 78 eV, r²SCAN's closest approach is off by a mean 5.4% (the mark was 5%, the signed mean is +3.7% and the worst 13%), CCSD(T)'s by 5.4% and the ZBL formula's by 9.7%. In its changes between pairs, of a mean 0.61 Å, r²SCAN is off by 21% (the mark was a third), with the right sign in 219 of the 222 over 0.1 Å.", "free_atoms_in_r²SCAN": {"I": {"spin": 1, "highest_filled_level_eV": -7.0}, "Xe": {"spin": 0, "highest_filled_level_eV": -8.59}}, "energies_eV": [{"distance_Å": 0.35, "r²SCAN": 10205.1, "LDA": 10176.7, "PBE0": 10199.7, "ωB97M-V": 10206.3, "Hartree–Fock": 10225.4, "ZBL": 10683.4, "Kr–C": 9741.2, "Molière": 11089.1}, {"distance_Å": 0.4, "r²SCAN": 7146.9, "LDA": 7120.0, "PBE0": 7142.7, "ωB97M-V": 7148.7, "Hartree–Fock": 7172.9, "ZBL": 7351.4, "Kr–C": 6647.8, "Molière": 7916.0}, {"distance_Å": 0.45, "r²SCAN": 5130.9, "LDA": 5107.3, "PBE0": 5127.6, "ωB97M-V": 5133.0, "Hartree–Fock": 5156.2, "ZBL": 5202.1, "Kr–C": 4659.6, "Molière": 5770.4}, {"distance_Å": 0.5, "r²SCAN": 3783.2, "LDA": 3763.1, "PBE0": 3781.2, "ωB97M-V": 3785.9, "Hartree–Fock": 3809.2, "ZBL": 3765.4, "Kr–C": 3339.0, "Molière": 4271.7}, {"distance_Å": 0.6, "r²SCAN": 2104.3, "LDA": 2088.5, "PBE0": 2104.4, "ωB97M-V": 2108.8, "Hartree–Fock": 2133.4, "ZBL": 2079.4, "Kr–C": 1807.2, "Molière": 2418.8}, {"distance_Å": 0.7, "r²SCAN": 1268.7, "LDA": 1255.8, "PBE0": 1268.6, "ωB97M-V": 1272.2, "Hartree–Fock": 1293.1, "ZBL": 1210.4, "Kr–C": 1031.5, "Molière": 1412.0}, {"distance_Å": 0.8, "r²SCAN": 814.7, "LDA": 804.5, "PBE0": 814.2, "ωB97M-V": 817.3, "Hartree–Fock": 832.2, "MP2": 820.2, "CCSD(T)": 822.9, "ZBL": 732.9, "Kr–C": 611.7, "Molière": 842.1}, {"distance_Å": 0.9, "r²SCAN": 527.2, "LDA": 519.5, "PBE0": 526.4, "ωB97M-V": 528.7, "Hartree–Fock": 538.5, "MP2": 529.9, "CCSD(T)": 531.3, "ZBL": 457.8, "Kr–C": 372.9, "Molière": 510.3}, {"distance_Å": 1.0, "r²SCAN": 346.7, "LDA": 340.6, "PBE0": 345.9, "ωB97M-V": 347.7, "Hartree–Fock": 354.7, "MP2": 347.3, "CCSD(T)": 348.8, "ZBL": 293.6, "Kr–C": 232.0, "Molière": 313.1}, {"distance_Å": 1.1, "r²SCAN": 234.8, "LDA": 230.2, "PBE0": 234.2, "ωB97M-V": 235.6, "Hartree–Fock": 240.7, "MP2": 234.9, "CCSD(T)": 236.3, "ZBL": 192.6, "Kr–C": 146.6, "Molière": 194.1}, {"distance_Å": 1.2, "r²SCAN": 163.4, "LDA": 159.6, "PBE0": 162.9, "ωB97M-V": 164.0, "Hartree–Fock": 168.0, "MP2": 163.3, "CCSD(T)": 164.4, "ZBL": 129.0, "Kr–C": 93.66, "Molière": 121.3}, {"distance_Å": 1.3, "r²SCAN": 116.0, "LDA": 112.7, "PBE0": 115.5, "ωB97M-V": 116.4, "Hartree–Fock": 119.8, "MP2": 115.5, "CCSD(T)": 116.6, "ZBL": 88.0, "Kr–C": 60.4, "Molière": 76.34}, {"distance_Å": 1.4, "r²SCAN": 83.19, "LDA": 80.24, "PBE0": 82.72, "ωB97M-V": 83.58, "Hartree–Fock": 86.26, "MP2": 82.38, "CCSD(T)": 83.4, "ZBL": 61.07, "Kr–C": 39.24, "Molière": 48.33}, {"distance_Å": 1.5, "r²SCAN": 59.79, "LDA": 57.06, "PBE0": 59.27, "ωB97M-V": 60.02, "Hartree–Fock": 62.39, "MP2": 58.94, "CCSD(T)": 59.86, "ZBL": 43.04, "Kr–C": 25.64, "Molière": 30.75}, {"distance_Å": 1.6, "r²SCAN": 42.99, "LDA": 40.6, "PBE0": 42.54, "ωB97M-V": 43.19, "Hartree–Fock": 45.3, "MP2": 42.26, "CCSD(T)": 43.08, "ZBL": 30.75, "Kr–C": 16.84, "Molière": 19.66}, {"distance_Å": 1.8, "r²SCAN": 22.71, "LDA": 20.9, "PBE0": 22.38, "ωB97M-V": 22.89, "Hartree–Fock": 24.52, "MP2": 22.22, "CCSD(T)": 22.84, "ZBL": 16.27, "Kr–C": 7.354, "Molière": 8.123}, {"distance_Å": 2.0, "r²SCAN": 11.79, "LDA": 10.52, "PBE0": 11.64, "ωB97M-V": 12.1, "Hartree–Fock": 13.64, "MP2": 11.72, "CCSD(T)": 12.2, "ZBL": 8.954, "Kr–C": 3.253, "Molière": 3.398}, {"distance_Å": 2.2, "r²SCAN": 5.996, "LDA": 5.011, "PBE0": 5.892, "ωB97M-V": 6.232, "Hartree–Fock": 7.489, "MP2": 5.989, "CCSD(T)": 6.353, "ZBL": 5.074, "Kr–C": 1.454, "Molière": 1.436}, {"distance_Å": 2.4, "r²SCAN": 2.935, "LDA": 2.157, "PBE0": 2.874, "ωB97M-V": 3.119, "Hartree–Fock": 4.136, "MP2": 2.973, "CCSD(T)": 3.24, "ZBL": 2.94, "Kr–C": 0.655, "Molière": 0.612}, {"distance_Å": 2.6, "r²SCAN": 1.342, "LDA": 0.725, "PBE0": 1.318, "ωB97M-V": 1.492, "Hartree–Fock": 2.306, "MP2": 1.415, "CCSD(T)": 1.605, "ZBL": 1.732, "Kr–C": 0.297, "Molière": 0.263}, {"distance_Å": 2.8, "r²SCAN": 0.543, "LDA": 0.054, "PBE0": 0.547, "ωB97M-V": 0.664, "Hartree–Fock": 1.301, "MP2": 0.636, "CCSD(T)": 0.765, "ZBL": 1.033, "Kr–C": 0.136, "Molière": 0.113}, {"distance_Å": 3.0, "r²SCAN": 0.165, "LDA": -0.221, "PBE0": 0.186, "ωB97M-V": 0.256, "Hartree–Fock": 0.742, "MP2": 0.258, "CCSD(T)": 0.344, "ZBL": 0.622, "Kr–C": 0.062, "Molière": 0.049}, {"distance_Å": 3.25, "r²SCAN": -0.02, "LDA": -0.299, "PBE0": 0.012, "ωB97M-V": 0.035, "Hartree–Fock": 0.369, "MP2": 0.053, "CCSD(T)": 0.106, "ZBL": 0.333, "Kr–C": 0.024, "Molière": 0.017}, {"distance_Å": 3.5, "r²SCAN": -0.068, "LDA": -0.262, "PBE0": -0.033, "ωB97M-V": -0.04, "Hartree–Fock": 0.182, "MP2": -0.021, "CCSD(T)": 0.013, "ZBL": 0.18, "Kr–C": 0.009, "Molière": 0.006}], "closest_approach": {"about": "The turning point of a head-on collision with that energy in the centre-of-mass frame, by interpolating each method's energies.", "values": [{"energy_eV": 1, "distance_Å": {"r²SCAN": 2.669, "LDA": 2.548, "PBE0": 2.666, "ωB97M-V": 2.702, "Hartree–Fock": 2.893, "MP2": 2.689, "CCSD(T)": 2.729, "ZBL": 2.813, "Kr–C": 2.294, "Molière": 2.285}, "formulas'_errors_in_%_of_r²SCAN's_distance": {"ZBL": 5.4, "Kr–C": -14.1, "Molière": -14.4}, "of_the_methods_but_Hartree–Fock": {"spread_in_%_of_r²SCAN's_distance": 6.8, "against_ZBL": "all stop the atoms closer together"}}, {"energy_eV": 3, "distance_Å": {"r²SCAN": 2.394, "LDA": 2.326, "PBE0": 2.388, "ωB97M-V": 2.411, "Hartree–Fock": 2.509, "MP2": 2.397, "CCSD(T)": 2.422, "ZBL": 2.392, "Kr–C": 2.02, "Molière": 2.029}, "formulas'_errors_in_%_of_r²SCAN's_distance": {"ZBL": -0.1, "Kr–C": -15.6, "Molière": -15.3}, "of_the_methods_but_Hartree–Fock": {"spread_in_%_of_r²SCAN's_distance": 4.0, "against_ZBL": "they disagree on the sign"}}, {"energy_eV": 10, "distance_Å": {"r²SCAN": 2.049, "LDA": 2.014, "PBE0": 2.045, "ωB97M-V": 2.058, "Hartree–Fock": 2.104, "MP2": 2.048, "CCSD(T)": 2.062, "ZBL": 1.962, "Kr–C": 1.725, "Molière": 1.753}, "formulas'_errors_in_%_of_r²SCAN's_distance": {"ZBL": -4.3, "Kr–C": -15.8, "Molière": -14.5}, "of_the_methods_but_Hartree–Fock": {"spread_in_%_of_r²SCAN's_distance": 2.3, "against_ZBL": "all stop the atoms farther apart"}}, {"energy_eV": 30, "distance_Å": {"r²SCAN": 1.713, "LDA": 1.691, "PBE0": 1.708, "ωB97M-V": 1.714, "Hartree–Fock": 1.733, "MP2": 1.706, "CCSD(T)": 1.713, "ZBL": 1.608, "Kr–C": 1.463, "Molière": 1.506}, "formulas'_errors_in_%_of_r²SCAN's_distance": {"ZBL": -6.1, "Kr–C": -14.6, "Molière": -12.1}, "of_the_methods_but_Hartree–Fock": {"spread_in_%_of_r²SCAN's_distance": 1.4, "against_ZBL": "all stop the atoms farther apart"}}, {"energy_eV": 100, "distance_Å": {"r²SCAN": 1.344, "LDA": 1.335, "PBE0": 1.343, "ωB97M-V": 1.346, "Hartree–Fock": 1.355, "MP2": 1.342, "CCSD(T)": 1.346, "ZBL": 1.266, "Kr–C": 1.185, "Molière": 1.242}, "formulas'_errors_in_%_of_r²SCAN's_distance": {"ZBL": -5.8, "Kr–C": -11.8, "Molière": -7.6}, "of_the_methods_but_Hartree–Fock": {"spread_in_%_of_r²SCAN's_distance": 0.8, "against_ZBL": "all stop the atoms farther apart"}}, {"energy_eV": 300, "distance_Å": {"r²SCAN": 1.036, "LDA": 1.032, "PBE0": 1.036, "ωB97M-V": 1.037, "Hartree–Fock": 1.042, "MP2": 1.037, "CCSD(T)": 1.038, "ZBL": 0.995, "Kr–C": 0.945, "Molière": 1.009}, "formulas'_errors_in_%_of_r²SCAN's_distance": {"ZBL": -4.0, "Kr–C": -8.8, "Molière": -2.6}, "of_the_methods_but_Hartree–Fock": {"spread_in_%_of_r²SCAN's_distance": 0.6, "against_ZBL": "all stop the atoms farther apart"}}, {"energy_eV": 1000, "distance_Å": {"r²SCAN": 0.753, "LDA": 0.75, "PBE0": 0.753, "ωB97M-V": 0.754, "Hartree–Fock": 0.758, "ZBL": 0.737, "Kr–C": 0.706, "Molière": 0.766}, "formulas'_errors_in_%_of_r²SCAN's_distance": {"ZBL": -2.1, "Kr–C": -6.3, "Molière": 1.8}, "of_the_methods_but_Hartree–Fock": {"spread_in_%_of_r²SCAN's_distance": 0.4, "against_ZBL": "all stop the atoms farther apart"}}, {"energy_eV": 3000, "distance_Å": {"r²SCAN": 0.538, "LDA": 0.537, "PBE0": 0.538, "ωB97M-V": 0.538, "Hartree–Fock": 0.54, "ZBL": 0.537, "Kr–C": 0.517, "Molière": 0.561}, "formulas'_errors_in_%_of_r²SCAN's_distance": {"ZBL": -0.2, "Kr–C": -4.0, "Molière": 4.3}, "of_the_methods_but_Hartree–Fock": {"spread_in_%_of_r²SCAN's_distance": 0.2, "against_ZBL": "all stop the atoms farther apart"}}]}, "momentum_transfer_cross_section": {"about": "The classical scattering integral of 1 − cos θ over the impact area, at that energy in the centre-of-mass frame, by our own quadrature. A calculated curve counts only where it's positive, so the pair's attraction is left out. The nuclear stopping is the energy that the moving atom loses to one at rest, integrated over the impact area, and so is that area times half its loss in a head-on collision. It's for the elements' mean masses, and leaves out electronic stopping.", "values": [{"energy_eV": 100, "area_Å²": {"r²SCAN": 6.63, "LDA": 6.52, "PBE0": 6.61, "ωB97M-V": 6.64, "Hartree–Fock": 6.72, "MP2": 6.59, "CCSD(T)": 6.63, "ZBL": 5.8, "Kr–C": 5.01, "Molière": 5.43}, "formulas'_errors_in_%_of_r²SCAN's_area": {"ZBL": -12.5, "Kr–C": -24.5, "Molière": -18.2}, "nuclear_stopping": {"I on Xe": {"energy_in_the_laboratory_eV": 197, "eV_Å²": {"r²SCAN": 652.0, "ZBL": 570.0}}, "Xe on I": {"energy_in_the_laboratory_eV": 203, "eV_Å²": {"r²SCAN": 674.0, "ZBL": 590.0}}}}, {"energy_eV": 300, "area_Å²": {"r²SCAN": 4.04, "LDA": 4.0, "PBE0": 4.03, "ωB97M-V": 4.04, "Hartree–Fock": 4.08, "MP2": 4.03, "CCSD(T)": 4.04, "ZBL": 3.65, "Kr–C": 3.27, "Molière": 3.67}, "formulas'_errors_in_%_of_r²SCAN's_area": {"ZBL": -9.6, "Kr–C": -18.9, "Molière": -9.0}, "nuclear_stopping": {"I on Xe": {"energy_in_the_laboratory_eV": 590, "eV_Å²": {"r²SCAN": 1190.0, "ZBL": 1080.0}}, "Xe on I": {"energy_in_the_laboratory_eV": 610, "eV_Å²": {"r²SCAN": 1230.0, "ZBL": 1110.0}}}}, {"energy_eV": 1000, "area_Å²": {"r²SCAN": 2.2, "LDA": 2.18, "PBE0": 2.2, "ωB97M-V": 2.2, "Hartree–Fock": 2.22, "ZBL": 2.06, "Kr–C": 1.89, "Molière": 2.2}, "formulas'_errors_in_%_of_r²SCAN's_area": {"ZBL": -6.1, "Kr–C": -14.2, "Molière": 0.2}, "nuclear_stopping": {"I on Xe": {"energy_in_the_laboratory_eV": 1967, "eV_Å²": {"r²SCAN": 2160.0, "ZBL": 2030.0}}, "Xe on I": {"energy_in_the_laboratory_eV": 2035, "eV_Å²": {"r²SCAN": 2240.0, "ZBL": 2100.0}}}}, {"energy_eV": 3000, "area_Å²": {"r²SCAN": 1.15, "LDA": 1.15, "PBE0": 1.15, "ωB97M-V": 1.16, "Hartree–Fock": 1.16, "ZBL": 1.14, "Kr–C": 1.05, "Molière": 1.25}, "formulas'_errors_in_%_of_r²SCAN's_area": {"ZBL": -1.5, "Kr–C": -9.1, "Molière": 7.9}, "nuclear_stopping": {"I on Xe": {"energy_in_the_laboratory_eV": 5900, "eV_Å²": {"r²SCAN": 3400.0, "ZBL": 3350.0}}, "Xe on I": {"energy_in_the_laboratory_eV": 6104, "eV_Å²": {"r²SCAN": 3520.0, "ZBL": 3470.0}}}}]}, "electronic_states": {"about": "In r²SCAN. The screening is the energy as a share of the bare nuclei's repulsion. The spin is the excess of electrons with one spin over those with the other, or 2S. Where S² is well over S(S + 1), the determinant mixes several spin states, and its spin needn't be the true ground state's. Other methods' spins are given where their lowest configuration's differs. A dipole is positive if the second atom's end is. The next configuration's energy is over the lowest's, and is given only where one that was run lies within 1 eV. It has to differ in its numbers of σ, π, δ or φ electrons, or of doubly filled orbitals.", "values": [{"distance_Å": 0.35, "screening": 0.0867, "electrons": "39 σ, 44 π, 20 δ, 4 φ", "spin": 1, "S²": 0.75, "highest_filled_level_eV": -2.51, "dipole_D": 0.22, "next_configuration_eV": 0.41, "starts_tried": 13}, {"distance_Å": 0.4, "screening": 0.0694, "electrons": "38 σ, 45 π, 20 δ, 4 φ", "spin": 1, "S²": 0.75, "highest_filled_level_eV": -3.87, "dipole_D": 0.26, "starts_tried": 8}, {"distance_Å": 0.45, "screening": 0.056, "electrons": "38 σ, 45 π, 20 δ, 4 φ", "spin": 1, "S²": 0.75, "highest_filled_level_eV": -3.56, "dipole_D": 0.1, "starts_tried": 9}, {"distance_Å": 0.5, "screening": 0.0459, "electrons": "38 σ, 45 π, 20 δ, 4 φ", "spin": 1, "S²": 0.75, "highest_filled_level_eV": -6.39, "dipole_D": -0.14, "starts_tried": 15}, {"distance_Å": 0.6, "screening": 0.0306, "electrons": "40 σ, 45 π, 20 δ, 2 φ", "spin": 1, "S²": 1.75, "highest_filled_level_eV": -4.94, "dipole_D": 0.29, "spin_in_other_methods": {"LDA": 3, "PBE0": 3, "ωB97M-V": 3, "Hartree–Fock": 3}, "next_configuration_eV": 0.67, "starts_tried": 22}, {"distance_Å": 0.7, "screening": 0.0215, "electrons": "40 σ, 47 π, 20 δ", "spin": 1, "S²": 0.76, "highest_filled_level_eV": -4.37, "dipole_D": -0.03, "starts_tried": 22}, {"distance_Å": 0.8, "screening": 0.0158, "electrons": "43 σ, 46 π, 18 δ", "spin": 5, "S²": 8.75, "highest_filled_level_eV": -3.78, "dipole_D": -0.16, "next_configuration_eV": 0.21, "starts_tried": 27}, {"distance_Å": 0.9, "screening": 0.0115, "electrons": "43 σ, 48 π, 16 δ", "spin": 1, "S²": 1.56, "highest_filled_level_eV": -3.6, "dipole_D": 0.26, "next_configuration_eV": 0.57, "starts_tried": 19}, {"distance_Å": 1.0, "screening": 0.00841, "electrons": "43 σ, 48 π, 16 δ", "spin": 1, "S²": 0.75, "highest_filled_level_eV": -2.79, "dipole_D": 0.45, "next_configuration_eV": 0.55, "starts_tried": 16}, {"distance_Å": 1.1, "screening": 0.00627, "electrons": "42 σ, 48 π, 17 δ", "spin": 1, "S²": 0.75, "highest_filled_level_eV": -2.03, "dipole_D": 0.71, "next_configuration_eV": 0.44, "starts_tried": 19}, {"distance_Å": 1.2, "screening": 0.00476, "electrons": "42 σ, 48 π, 17 δ", "spin": 1, "S²": 0.75, "highest_filled_level_eV": -1.96, "dipole_D": 0.88, "next_configuration_eV": 0.67, "starts_tried": 9}, {"distance_Å": 1.3, "screening": 0.00366, "electrons": "42 σ, 48 π, 17 δ", "spin": 1, "S²": 0.75, "highest_filled_level_eV": -1.76, "dipole_D": 0.93, "next_configuration_eV": 0.48, "starts_tried": 8}, {"distance_Å": 1.4, "screening": 0.00283, "electrons": "42 σ, 48 π, 17 δ", "spin": 1, "S²": 0.75, "highest_filled_level_eV": -1.53, "dipole_D": 0.93, "next_configuration_eV": 0.14, "starts_tried": 8}, {"distance_Å": 1.5, "screening": 0.00218, "electrons": "43 σ, 48 π, 16 δ", "spin": 1, "S²": 0.75, "highest_filled_level_eV": -2.2, "dipole_D": 0.23, "next_configuration_eV": 0.24, "starts_tried": 8}, {"distance_Å": 1.6, "screening": 0.00167, "electrons": "43 σ, 48 π, 16 δ", "spin": 1, "S²": 0.75, "highest_filled_level_eV": -2.16, "dipole_D": 0.33, "next_configuration_eV": 0.57, "starts_tried": 8}, {"distance_Å": 1.8, "screening": 0.000992, "electrons": "43 σ, 48 π, 16 δ", "spin": 1, "S²": 0.75, "highest_filled_level_eV": -2.08, "dipole_D": 0.35, "starts_tried": 8}, {"distance_Å": 2.0, "screening": 0.000572, "electrons": "43 σ, 48 π, 16 δ", "spin": 1, "S²": 0.75, "highest_filled_level_eV": -2.37, "dipole_D": 1.0, "starts_tried": 8}, {"distance_Å": 2.2, "screening": 0.00032, "electrons": "43 σ, 48 π, 16 δ", "spin": 1, "S²": 0.75, "highest_filled_level_eV": -3.34, "dipole_D": 1.84, "starts_tried": 5}, {"distance_Å": 2.4, "screening": 0.000171, "electrons": "43 σ, 48 π, 16 δ", "spin": 1, "S²": 0.75, "highest_filled_level_eV": -4.37, "dipole_D": 2.2, "starts_tried": 6}, {"distance_Å": 2.6, "screening": 8.47e-05, "electrons": "43 σ, 48 π, 16 δ", "spin": 1, "S²": 0.75, "highest_filled_level_eV": -5.29, "dipole_D": 2.3, "starts_tried": 6}, {"distance_Å": 2.8, "screening": 3.69e-05, "electrons": "43 σ, 48 π, 16 δ", "spin": 1, "S²": 0.75, "highest_filled_level_eV": -6.05, "dipole_D": 2.21, "starts_tried": 6}, {"distance_Å": 3.0, "screening": 1.2e-05, "electrons": "43 σ, 48 π, 16 δ", "spin": 1, "S²": 0.75, "highest_filled_level_eV": -6.53, "dipole_D": 2.0, "next_configuration_eV": 0.99, "starts_tried": 6}, {"distance_Å": 3.25, "screening": -1.56e-06, "electrons": "43 σ, 48 π, 16 δ", "spin": 1, "S²": 0.75, "highest_filled_level_eV": -6.63, "dipole_D": 1.62, "next_configuration_eV": 0.57, "starts_tried": 6}, {"distance_Å": 3.5, "screening": -5.79e-06, "electrons": "43 σ, 48 π, 16 δ", "spin": 1, "S²": 0.75, "highest_filled_level_eV": -6.74, "dipole_D": 1.21, "next_configuration_eV": 0.32, "starts_tried": 6}]}, "convergence_with_the_basis": [{"distance_Å": 0.5, "r²SCAN_eV": {"double_zeta": 3842.4, "triple_zeta": 3783.2, "quadruple_zeta": 3750.4}, "triple_over_quadruple_in_%": 0.9}, {"distance_Å": 1.0, "r²SCAN_eV": {"double_zeta": 352.0, "triple_zeta": 346.7, "quadruple_zeta": 345.6}, "triple_over_quadruple_in_%": 0.3}, {"distance_Å": 1.8, "r²SCAN_eV": {"double_zeta": 22.96, "triple_zeta": 22.71, "quadruple_zeta": 22.58}, "triple_over_quadruple_in_%": 0.6}, {"distance_Å": 2.4, "r²SCAN_eV": {"double_zeta": 2.967, "triple_zeta": 2.935, "quadruple_zeta": 2.907}, "triple_over_quadruple_in_%": 1.0}], "against_VASP": {"about": "How close VASP's PAW files can come. These are other runs than those above: r²SCAN without spin and with Fermi smearing of 0.3 eV, for the pair and its atoms, so that both codes treat spin and occupations alike. The values are free energies. VASP had its PBE-made files, a cubic box of 11 Å and the stated cutoff. Its error is against PySCF with all electrons, and includes those of its frozen cores, its overlapping spheres, its cutoff and its box, and that of PySCF's basis. The box's reached 3.5% in tests with Cs, at 3 eV. VASP's error is given as a percentage only where the all-electron repulsion is over 3 eV. A null is a run that didn't converge or finish, as VASP's may not where its spheres overlap far.", "values": [{"distance_Å": 1.1, "all_electrons_eV": 234.9, "VASP_eV": {"I and Xe at 400 eV": 208.0, "I_sv_GW and Xe_sv_GW at 900 eV": 245.4}, "error_in_%": {"I and Xe at 400 eV": -11.5, "I_sv_GW and Xe_sv_GW at 900 eV": 4.5}}, {"distance_Å": 1.2, "all_electrons_eV": 163.5, "VASP_eV": {"I and Xe at 400 eV": 155.9, "I_sv_GW and Xe_sv_GW at 900 eV": 173.7}, "error_in_%": {"I and Xe at 400 eV": -4.6, "I_sv_GW and Xe_sv_GW at 900 eV": 6.2}}, {"distance_Å": 1.3, "all_electrons_eV": 116.0, "VASP_eV": {"I and Xe at 400 eV": 115.8, "I_sv_GW and Xe_sv_GW at 900 eV": 122.6}, "error_in_%": {"I and Xe at 400 eV": -0.2, "I_sv_GW and Xe_sv_GW at 900 eV": 5.7}}, {"distance_Å": 1.4, "all_electrons_eV": 83.16, "VASP_eV": {"I and Xe at 400 eV": 85.19, "I_sv_GW and Xe_sv_GW at 900 eV": 86.22}, "error_in_%": {"I and Xe at 400 eV": 2.4, "I_sv_GW and Xe_sv_GW at 900 eV": 3.7}}, {"distance_Å": 1.5, "all_electrons_eV": 59.83, "VASP_eV": {"I and Xe at 400 eV": 62.09, "I_sv_GW and Xe_sv_GW at 900 eV": 60.75}, "error_in_%": {"I and Xe at 400 eV": 3.8, "I_sv_GW and Xe_sv_GW at 900 eV": 1.5}}, {"distance_Å": 1.6, "all_electrons_eV": 43.13, "VASP_eV": {"I and Xe at 400 eV": 44.99, "I_sv_GW and Xe_sv_GW at 900 eV": 43.2}, "error_in_%": {"I and Xe at 400 eV": 4.3, "I_sv_GW and Xe_sv_GW at 900 eV": 0.2}}, {"distance_Å": 1.8, "all_electrons_eV": 22.77, "VASP_eV": {"I and Xe at 400 eV": 23.78, "I_sv_GW and Xe_sv_GW at 900 eV": 22.6}, "error_in_%": {"I and Xe at 400 eV": 4.4, "I_sv_GW and Xe_sv_GW at 900 eV": -0.8}}, {"distance_Å": 2.0, "all_electrons_eV": 12.07, "VASP_eV": {"I and Xe at 400 eV": 12.72, "I_sv_GW and Xe_sv_GW at 900 eV": 12.02}, "error_in_%": {"I and Xe at 400 eV": 5.4, "I_sv_GW and Xe_sv_GW at 900 eV": -0.4}}, {"distance_Å": 2.2, "all_electrons_eV": 6.281, "VASP_eV": {"I and Xe at 400 eV": 6.645, "I_sv_GW and Xe_sv_GW at 900 eV": 6.256}, "error_in_%": {"I and Xe at 400 eV": 5.8, "I_sv_GW and Xe_sv_GW at 900 eV": -0.4}}, {"distance_Å": 2.4, "all_electrons_eV": 3.226, "VASP_eV": {"I and Xe at 400 eV": 3.415, "I_sv_GW and Xe_sv_GW at 900 eV": 3.207}, "error_in_%": {"I and Xe at 400 eV": 5.9, "I_sv_GW and Xe_sv_GW at 900 eV": -0.6}}]}, "run_times": ["a free atom's levels in PySCF, in r²SCAN and then Hartree–Fock, to choose its frozen core, 2 runs (1 atoms): 4 to 10 s each on 16 vCPUs (AMD EPYC).", "all-electron runs of a free atom in PySCF: a search of its configurations in r²SCAN, and then LDA, PBE0, ωB97M-V, Hartree–Fock, MP2 and CCSD(T), 2 runs (1 atoms): 33 to 57 s each on 16 vCPUs (AMD EPYC).", "all-electron runs of the pair at each distance in PySCF: a search of its configurations in r²SCAN, and then LDA, PBE0, ωB97M-V, Hartree–Fock, MP2 and CCSD(T) (2 atoms): 8,163 s on 32 vCPUs (Intel Xeon).", "a search of the pair's configurations, in all-electron Hartree–Fock in PySCF (2 atoms): 582 s on 32 vCPUs (AMD EPYC).", "all-electron r²SCAN single points without spin in PySCF, of the pair and its atoms (2 atoms): 218 s on 16 vCPUs (AMD EPYC)."]}